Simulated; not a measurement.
{"formula": "Ag5Au6Bi", "space_group": "Immm", "property": "Mössbauer parameters", "of": {"nucleus": "197Au"}, "method": {"name": "r²SCAN", "program": "dft", "known_error": "Those of linear gold(I) were 11 to 38% too small, and those of square-planar gold(III) up to 1.9 mm/s off, most of all where the measured one is near zero."}, "notes": ["Spin–orbit coupling is left out, which can move the gradients at and beside Au and Bi. In our tests it moved some heavy elements' by next to nothing, and Bi's in Bi₂Se₃ by over half.", "Where the asymmetry is near 1, the signs and Vzz's axis say little."], "structure": {"cell": {"a": 4.148, "b": 8.402, "c": 12.667}, "sites": [["Ag", "2a", 0, 0, 0], ["Ag", "4i", 0, 0, 0.3251], ["Ag", "4j", 0.5, 0, 0.1665], ["Au", "4h", 0, 0.2648, 0.5], ["Au", "8l", 0, 0.2441, 0.1698], ["Bi", "2d", 0.5, 0, 0.5]], "relaxed_in": "r²SCAN", "starting_structure": "a calculated one from the Alexandria database"}, "values": {"sites": {"Au1": {"isomer_shift_mm_per_s": null, "quadrupole_splitting_mm_per_s": 0.53, "Vzz_1e21_V_per_m2": 4.53, "asymmetry": 0.84, "Vzz_axis": "along b"}, "Au2": {"isomer_shift_mm_per_s": null, "quadrupole_splitting_mm_per_s": 0.57, "Vzz_1e21_V_per_m2": 5.33, "asymmetry": 0.26, "Vzz_axis": "at 37° to its shortest bond (to Ag)"}}}, "ground_state": {"method": "r²SCAN", "program": "dft", "energy_above_hull_meV_per_atom": 52, "magnetic_order": "none"}, "notes_on_the_results": {"notes": ["The parameters are for atoms at rest. Velocities are for the γ ray of 77.3 keV. The splitting has the sign of eQVzz, for the ground level's tabulated quadrupole moment Q of +547 mb (Stone, IAEA, INDC(NDS)-0833, 2021). A site's number counts its element's sites in the structure's order.", "At Au1 the isomer shift comes out as +0.84 mm/s.", "At Au2 the isomer shift comes out as +0.65 mm/s.", "By Löwdin's projections in the DFT code, Au1's d orbitals hold 9.78 electrons, and dxy + dx²−y² − (dxz + dyz)/2 − dz² is +0.01, with z along the axis of Vzz; Au2's d orbitals hold 9.79 electrons, and dxy + dx²−y² − (dxz + dyz)/2 − dz² is 0.00, with z along the axis of Vzz. These counts move charge from anions to cations, so they compare only between sites with like neighbours, and to about 0.03 electron. A positive imbalance makes Vzz more positive, but uneven p orbitals, which aren't counted, often outweigh it.", "The isomer shift is against a source in Pt, from the density at the nucleus by a straight line that is fitted to the measured shifts of 12 sites. It misses those by nearly a fifth of their range, so the shift isn't given as a value."]}, "run_times": {"this_property": ["r²SCAN single point with electric field gradients (12 atoms, 864 k-points): 2.5 min on 4 vCPUs (Intel Xeon).", "r²SCAN single point with electric field gradients on a coarser k-mesh as a check (12 atoms, 400 k-points): 34 s on 4 vCPUs (Intel Xeon).", "r²SCAN single point (12 atoms, 400 k-points): 46 s on 4 vCPUs (AMD EPYC).", "Together these used 15 vCPU-minutes."]}}